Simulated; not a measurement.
{"material": "amorphous BNbO₄ on GaN", "family": "amorphous insulators on GaN and silicon carbide", "design": {"channel": "GaN", "host": "B", "guest": "Nb", "share": 0.5, "nitrogen": 0}, "what": "one cell of amorphous BNbO₄", "formula": "Nb18B18O72", "method": "Quenched from the melt with the learned potential PET-MAD, which also gave the vibrations, and relaxed with its cell in r²SCAN (our DFT code). The gap with vibrations is from one snapshot, so its difference from the gap at rest is noisy. A gap is at Γ. It passes over one filled level for every 20 anions, and up to as many empty ones that are spread over fewer than ten atoms. Our DFT code is version 0.2.0, and VASP is version 6.6.1, in our patched build r10. PET-MAD gives forces in two ways, as the gradient of its energy and by a quicker direct prediction, which needn't agree with it. This cell was quenched with the gradient, and the glasses in the method's own check against measurements with the direct forces. The optical permittivity is from r²SCAN in VASP.", "check_against_measurements": {"summary": "Barriers for holes were compared with 18 photoemission values from three groups, mostly of simple oxides on GaN. A change of insulator within one group's values was 0.63 eV off, against 1.03 eV for predicting no change, but among the metal oxides alone it was hardly better than predicting no change. Barriers for electrons failed the same check (1.6 eV off, no better than no change), and oxynitrides, the interface's own dipole and the other properties are unchecked.", "properties": {"barrier for holes": {"bar": "missed, with an error in a change of 0.63 eV, where 0.5 was allowed and predicting no change gives 1.03", "least_change_taken_as_resolved": "0.65 eV"}}, "failed": {"barrier for electrons": "an error in a change of 1.63 eV, against a bar of 0.50 and 1.60 for predicting no change"}}, "known_limit": "Against 12 measured cases on GaN and SiC, ten of this method's conduction edges were within about 0.8 eV, as often high as low. MgO's was about 3 eV too low, and that of an oxide of Al and Ti 1.5 eV too high. So a change in the barrier for electrons between insulators was no better than predicting none.", "caveats": ["By our own rule, a cell is partly crystallised if its cations' strongest Bragg peak is over half a perfect crystal's. Glassy ones have 0.15 to 0.4 of it, and some lie between.", "The hybrid's gaps of these glasses can miss those of real films by about 2 eV either way. Silica's is 9.9 eV against a measured 8.9 (Afanas'ev and Stesmans, 2000), and MgO's barriers on GaN are 2.3 eV for holes and 0.1 for electrons, against a measured 1.2 and 2.8 (Supardan and colleagues, 2019)."], "quench_ps": 13.8, "partly_crystallised": false, "density_g_cm3": 3.039, "optical_permittivity_zz": 3.068, "gap_ev": {"r2scan": 3.418, "hse06": 4.488, "dielectric_dependent_pbe0": 5.968, "dielectric_dependent_pbe0_with_vibrations": 5.576}, "cations": {"B": {"anions_around": 3.056, "median_bond_angstrom": 1.373}, "Nb": {"anions_around": 5.111, "median_bond_angstrom": 1.911}}, "largest_force_left_ev_angstrom": 0.051, "structure_from_learned_potential": {"lattice_angstrom": [[11.874, 0.0, 0.0], [0.0, 11.874, 0.0], [0.0, 0.0, 11.874]], "sites_fractional": [["Nb", 0.1328, 0.7089, 0.4372], ["B", 0.5907, 0.44, 0.3948], ["Nb", 0.1201, 0.1548, 0.6864], ["O", 0.1581, 0.1792, 0.3553], ["B", 0.7086, 0.0227, 0.6421], ["O", 0.8086, 0.6276, 0.5065], ["B", 0.6595, 0.1431, 0.8222], ["O", 0.9596, 0.1737, 0.3949], ["O", 0.487, 0.6537, 0.3981], ["O", 0.8654, 0.6648, 0.316], ["O", 0.8391, 0.666, 0.8933], ["Nb", 0.8679, 0.3006, 0.7502], ["O", 0.3957, 0.3044, 0.7843], ["O", 0.5477, 0.7698, 0.6318], ["O", 0.6139, 0.6045, 0.9165], ["O", 0.7178, 0.8493, 0.9969], ["O", 0.0992, 0.0964, 0.9995], ["O", 0.1125, 0.0346, 0.5774], ["B", 0.1722, 0.9547, 0.5174], ["Nb", 0.8284, 0.206, 0.4823], ["B", 0.7102, 0.5697, 0.5037], ["B", 0.6461, 0.8284, 0.6549], ["O", 0.9756, 0.1824, 0.7523], ["O", 0.7201, 0.2393, 0.3952], ["Nb", 0.7028, 0.7363, 0.8894], ["O", 0.1595, 0.7626, 0.2984], ["O", 0.2091, 0.0592, 0.7805], ["B", 0.6427, 0.4033, 0.1932], ["Nb", 0.2426, 0.2613, 0.4916], ["O", 0.2798, 0.4054, 0.5024], ["O", 0.363, 0.2054, 0.3854], ["O", 0.5456, 0.192, 0.8048], ["O", 0.2519, 0.9906, 0.4364], ["O", 0.1502, 0.8902, 0.0889], ["O", 0.9658, 0.768, 0.1737], ["Nb", 0.9553, 0.107, 0.0881], ["O", 0.676, 0.052, 0.7459], ["Nb", 0.118, 0.7227, 0.1241], ["O", 0.3311, 0.5129, 0.2933], ["Nb", 0.3195, 0.0733, 0.3206], ["Nb", 0.726, 0.0069, 0.0471], ["O", 0.6274, 0.7109, 0.2692], ["O", 0.1227, 0.4739, 0.8988], ["O", 0.6207, 0.901, 0.3194], ["O", 0.0865, 0.5541, 0.382], ["Nb", 0.2248, 0.0095, 0.0284], ["Nb", 0.373, 0.5348, 0.4296], ["O", 0.529, 0.8077, 0.8749], ["O", 0.9741, 0.7262, 0.4724], ["O", 0.283, 0.532, 0.7274], ["O", 0.8879, 0.9995, 0.9957], ["Nb", 0.5149, 0.4975, 0.9821], ["O", 0.5926, 0.4137, 0.0888], ["O", 0.5011, 0.4326, 0.4632], ["O", 0.3108, 0.8982, 0.9332], ["O", 0.1912, 0.2765, 0.7897], ["O", 0.0674, 0.6852, 0.9786], ["O", 0.9089, 0.5054, 0.0407], ["O", 0.7426, 0.2352, 0.8114], ["O", 0.0308, 0.0914, 0.2292], ["O", 0.779, 0.088, 0.5765], ["B", 0.5076, 0.302, 0.8161], ["O", 0.2784, 0.7008, 0.102], ["O", 0.5964, 0.9956, 0.1456], ["B", 0.05, 0.1492, 0.3282], ["Nb", 0.9032, 0.3959, 0.1375], ["B", 0.3491, 0.6229, 0.6979], ["O", 0.9404, 0.2624, 0.0547], ["O", 0.9094, 0.4301, 0.8171], ["O", 0.4249, 0.9977, 0.7468], ["O", 0.6342, 0.5931, 0.5881], ["O", 0.6716, 0.9229, 0.5967], ["O", 0.2781, 0.0688, 0.1662], ["B", 0.8765, 0.7529, 0.2403], ["Nb", 0.4003, 0.8539, 0.8152], ["B", 0.3844, 0.6813, 0.1371], ["O", 0.3417, 0.1218, 0.9416], ["O", 0.6919, 0.4893, 0.4241], ["O", 0.8419, 0.3242, 0.5957], ["O", 0.443, 0.5981, 0.6343], ["O", 0.3602, 0.451, 0.9463], ["O", 0.4312, 0.7379, 0.2263], ["O", 0.7137, 0.7918, 0.7405], ["O", 0.7875, 0.8298, 0.2355], ["O", 0.577, 0.4071, 0.284], ["O", 0.0998, 0.2643, 0.5663], ["B", 0.6807, 0.8117, 0.2747], ["B", 0.067, 0.5181, 0.278], ["B", 0.8838, 0.6707, 0.4313], ["Nb", 0.3531, 0.1375, 0.7915], ["O", 0.0994, 0.5748, 0.1832], ["O", 0.0049, 0.4185, 0.2574], ["O", 0.5588, 0.3912, 0.8604], ["O", 0.3305, 0.7271, 0.7428], ["O", 0.4624, 0.0146, 0.2942], ["O", 0.6686, 0.0968, 0.9376], ["B", 0.514, 0.7008, 0.2991], ["B", 0.543, 0.6545, 0.6145], ["O", 0.8031, 0.1039, 0.1519], ["O", 0.1577, 0.8448, 0.5301], ["B", 0.5615, 0.9717, 0.2522], ["O", 0.7568, 0.3867, 0.196], ["Nb", 0.2511, 0.4199, 0.8347], ["Nb", 0.989, 0.5835, 0.8771], ["O", 0.2629, 0.6373, 0.4973], ["O", 0.4528, 0.6083, 0.0772], ["O", 0.2933, 0.18, 0.6185], ["O", 0.0243, 0.6334, 0.7475]]}, "structure_after_r2scan": {"lattice_angstrom": [[11.777, -0.054, 0.115], [-0.054, 11.787, -0.263], [0.115, -0.263, 11.89]], "sites_fractional": [["Nb", 0.1387, 0.7071, 0.4429], ["B", 0.5923, 0.4299, 0.3865], ["Nb", 0.1124, 0.1497, 0.6851], ["O", 0.1478, 0.1923, 0.3541], ["B", 0.7157, 0.0166, 0.6402], ["O", 0.8173, 0.6124, 0.5075], ["B", 0.6553, 0.1413, 0.8214], ["O", 0.9456, 0.192, 0.3865], ["O", 0.4905, 0.6502, 0.4059], ["O", 0.8664, 0.6677, 0.322], ["O", 0.8406, 0.6674, 0.895], ["Nb", 0.8621, 0.3017, 0.7542], ["O", 0.3981, 0.3072, 0.7699], ["O", 0.5573, 0.7608, 0.6296], ["O", 0.6089, 0.6084, 0.9158], ["O", 0.7134, 0.8496, 0.0019], ["O", 0.0961, 0.0833, 0.9917], ["O", 0.0953, 0.0369, 0.5663], ["B", 0.1633, 0.9584, 0.5072], ["Nb", 0.8152, 0.2078, 0.4834], ["B", 0.7161, 0.5566, 0.5012], ["B", 0.657, 0.8194, 0.6544], ["O", 0.9699, 0.1835, 0.7578], ["O", 0.6961, 0.2328, 0.4097], ["Nb", 0.7042, 0.7369, 0.8883], ["O", 0.1672, 0.7587, 0.3053], ["O", 0.2037, 0.0542, 0.7672], ["B", 0.6473, 0.3966, 0.1848], ["Nb", 0.2293, 0.2663, 0.4954], ["O", 0.2784, 0.4084, 0.5135], ["O", 0.3573, 0.2108, 0.3877], ["O", 0.5427, 0.1902, 0.7975], ["O", 0.2317, 0.9952, 0.4183], ["O", 0.1618, 0.8947, 0.104], ["O", 0.9731, 0.7711, 0.1859], ["Nb", 0.9507, 0.1113, 0.0774], ["O", 0.6788, 0.0485, 0.7441], ["Nb", 0.1253, 0.7248, 0.1323], ["O", 0.3302, 0.5074, 0.2974], ["Nb", 0.3122, 0.0817, 0.3147], ["Nb", 0.7167, 0.0128, 0.0432], ["O", 0.6318, 0.7192, 0.2828], ["O", 0.1224, 0.4706, 0.9015], ["O", 0.6213, 0.9149, 0.3219], ["O", 0.0905, 0.5519, 0.3802], ["Nb", 0.2267, 0.0105, 0.0302], ["Nb", 0.3743, 0.5298, 0.433], ["O", 0.5346, 0.8158, 0.8653], ["O", 0.9785, 0.7248, 0.4788], ["O", 0.2857, 0.5303, 0.7353], ["O", 0.8784, 0.0015, 0.9854], ["Nb", 0.5194, 0.4945, 0.9826], ["O", 0.6043, 0.4099, 0.0792], ["O", 0.5014, 0.4257, 0.456], ["O", 0.3151, 0.9027, 0.9341], ["O", 0.1963, 0.2685, 0.7931], ["O", 0.0729, 0.6885, 0.9857], ["O", 0.9087, 0.5142, 0.0466], ["O", 0.7388, 0.2351, 0.8205], ["O", 0.0237, 0.1073, 0.2195], ["O", 0.7838, 0.0842, 0.5746], ["B", 0.5085, 0.3022, 0.8063], ["O", 0.2871, 0.7019, 0.1075], ["O", 0.5903, 0.9973, 0.147], ["B", 0.0393, 0.1651, 0.3219], ["Nb", 0.907, 0.3976, 0.1307], ["B", 0.3515, 0.6194, 0.6996], ["O", 0.9421, 0.2646, 0.038], ["O", 0.9048, 0.4335, 0.8235], ["O", 0.4208, 0.9964, 0.7379], ["O", 0.6386, 0.5788, 0.5868], ["O", 0.6857, 0.9116, 0.5954], ["O", 0.2813, 0.0921, 0.1593], ["B", 0.8811, 0.7575, 0.2521], ["Nb", 0.4038, 0.8578, 0.81], ["B", 0.3901, 0.6784, 0.1477], ["O", 0.3349, 0.1301, 0.9315], ["O", 0.6957, 0.4785, 0.416], ["O", 0.8304, 0.325, 0.6023], ["O", 0.4462, 0.5902, 0.6349], ["O", 0.3628, 0.4457, 0.9497], ["O", 0.4347, 0.7359, 0.2393], ["O", 0.7232, 0.7855, 0.7393], ["O", 0.7946, 0.8369, 0.2512], ["O", 0.5764, 0.3997, 0.2739], ["O", 0.0892, 0.2702, 0.5776], ["B", 0.6845, 0.8219, 0.2853], ["B", 0.072, 0.5165, 0.2743], ["B", 0.8887, 0.6664, 0.4355], ["Nb", 0.3476, 0.1408, 0.7831], ["O", 0.1052, 0.5745, 0.182], ["O", 0.0089, 0.416, 0.25], ["O", 0.5619, 0.3924, 0.8524], ["O", 0.3331, 0.7273, 0.7408], ["O", 0.453, 0.013, 0.2951], ["O", 0.6539, 0.0964, 0.936], ["B", 0.5178, 0.7016, 0.3103], ["B", 0.5484, 0.6445, 0.6136], ["O", 0.7976, 0.1135, 0.1453], ["O", 0.1654, 0.8498, 0.5316], ["B", 0.5564, 0.9756, 0.2541], ["O", 0.7612, 0.3781, 0.1923], ["Nb", 0.2542, 0.4174, 0.8379], ["Nb", 0.9926, 0.5849, 0.8823], ["O", 0.2652, 0.6364, 0.5065], ["O", 0.4587, 0.5997, 0.0903], ["O", 0.2832, 0.176, 0.6094], ["O", 0.0348, 0.63, 0.7541]]}, "run_times": ["r²SCAN and HSE06 on the channel's crystal in our DFT code (4 atoms): 11 s on 16 vCPUs (Intel Xeon).", "melt and quench of the insulator on the channel with PET-MAD, 10 runs (291 atoms): 758 to 3,425 s each on 16 vCPUs (AMD EPYC, Intel Xeon).", "r²SCAN relaxation of the stack in our DFT code, 10 runs (381 atoms): 578 to 895 s each on 16 vCPUs (Intel Xeon).", "melt, quench and vibrations of the glass with PET-MAD, on its energy's gradient, 6 runs (108 atoms): 3,241 to 3,745 s each on 4 vCPUs (AMD EPYC).", "r²SCAN relaxation of the glass in our DFT code, 6 runs (108 atoms): 176 to 920 s each on 16 vCPUs (AMD EPYC, Intel Xeon).", "levels of the glass in our DFT code, once with HSE06 and twice with dielectric-dependent PBE0, 6 runs (108 atoms): 249 to 489 s each on 16 vCPUs (AMD EPYC, Intel Xeon)."]}